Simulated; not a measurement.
{"formula": "Pr2OCl3", "space_group": "C2/m", "property": "refractive index and optical absorption", "method": {"name": "r²SCAN+rVV10 by independent particles, moved to HSE06's gap, without excitons, local fields, phonons or spin–orbit coupling", "program": "our DFT code", "known_error": "We have no test with 4f electrons held in the core, and in our tests on 54 other crystals with direct gaps over 1.2 eV, it missed the refractive index measured below the gap by 3% on average."}, "notes": ["The 4f electrons of Pr are held in the core, so every transition from or to them is missing, and the real crystal can absorb light below these onsets.", "The onsets share the error of HSE06's gap. In our tests on six semiconductors with 4f electrons in the core, HSE06's gap was narrower than the measured one, mostly an edge of absorption, by 0.35 eV on average and by up to 0.6.", "Coordinates of k are in the reciprocal axes of the conventional cell.", "The remaining notes are on the crystal's structure and ground state.", "Pr is calculated as trivalent, with its 4f electrons held in the core, so their moment and levels are left out. Its PAW file is pslibrary's, regenerated with an added f projector that was set by agreement with VASP.", "Pr's filled 4f level can really lie above the anions' bands, and narrow the gap greatly.", "The gap of a halide in r²SCAN+rVV10 is typically 25 to 35% too narrow, by our tests."], "caution": "Some of these results are doubtful; see the notes after them.", "structure": {"cell": {"a": 15.5, "b": 4.096, "c": 10.383, "beta": 116.88}, "sites": [["Pr", "4i", 0.0898, 0, 0.4472], ["Pr", "4i", 0.3657, 0, 0.207], ["O", "4i", 0.0833, 0, 0.6732], ["Cl", "4i", 0.1604, 0, 0.0159], ["Cl", "4i", 0.2669, 0, 0.3843], ["Cl", "4i", 0.4462, 0, 0.7716]], "relaxed_in": "r²SCAN+rVV10", "starting_structure": "a calculated one from the Open Quantum Materials Database"}, "values": {"refractive_index_at_long_wavelengths": 2.32, "electronic_permittivity": 5.37, "refractive_index_at_589_nm": 2.58, "refractive_index_at_589_nm_by_polarisation": {"at 4° from a": 1.89, "along b": 2.91, "nearly perpendicular to the ab plane": 2.94}, "birefringence_at_long_wavelengths": 0.134, "birefringence_at_589_nm": 1.054, "abbe_number": null, "onset_of_direct_absorption_at_1_per_μm_eV": 1.68, "onset_above_band_gap_eV": 0.0, "onset_of_direct_absorption_at_10_per_μm_eV": 1.74, "direct_absorption_at_589_nm_per_μm": 14, "efficiency_of_an_ideal_solar_cell_0.5_μm_thick_by_direct_absorption_percent": 29.2}, "ground_state": {"method": "r²SCAN+rVV10", "program": "our DFT code", "energy_above_hull_meV_per_atom": 24, "magnetic_order_without_4f_moments": "none"}, "notes_on_the_results": {"notes": ["Every transition is moved up by 0.30 eV, which makes the least direct gap 1.68 eV, as in HSE06. That is also its band gap.", "The transition across r²SCAN+rVV10's least direct gap, at the zone-boundary point k = (0, 0, 0.5), is weak: its Kane energy 2|p|²/m is 0.61 eV, as a mean over polarisations. The first transition at that point whose mean Kane energy is 1 eV or more lies 1.21 eV higher. But absorption is strong just above that gap, so the transition across the least direct gap doesn't describe the edge.", "The polarisations' onsets lie close together: their spread, from where one reaches 1 per μm to where all do, is 0.06 eV.", "Up to 9 eV, the mean ε₂, smoothed by 0.1 eV, has peaks of 3.9 at 1.8 eV, 5.8 at 2.7 eV and 1.5 at 3.6 eV.", "Light of 589 nm lies above the direct gap, so the index there is the real part of a complex one, which we haven't tested and which can change fast with the wavelength. The mean index rises by 0.0391 from 656 to 486 nm, for an Abbe number of 40.6, which doesn't count, since the crystal absorbs at or near those wavelengths.", "The mean indices, the absorption, its onsets and the efficiency are from n and k averaged over the three principal polarisations, whose permittivities are the eigenvalues of the complex tensor. The electronic permittivity is the mean of those eigenvalues in the static limit, and so needn't be the mean index squared. At 589 nm the three polarisations have indices of 1.90, 2.91 and 2.93, and coefficients 4πk/λ of 36, 3.2 and 2.6 per μm. The principal polarisations aren't all linear here, so their indices differ from those of linear ones, which give the birefringence. Where the polarisations differ much, a real film or powder can be far from their mean, depending on its grains' size and orientation.", "Sunlight (AM1.5G) offers 23.1 mA/cm² above the band gap of 1.68 eV, of which a film 500 nm thick on a mirror, with no reflection at its front, absorbs 22.9. With only the radiative loss of a perfect absorber with that gap, a film's efficiency would be 29.2%."]}, "run_times": {"this_property": ["Our DFT code, HSE06 single point with band energies (12 atoms, 54 k-points, bands at 6 k-points): 2.8 min on 16 vCPUs (AMD EPYC).", "Our DFT code, r²SCAN+rVV10 single point with independent-particle optics, 2 runs (12 atoms, 60 k-points): 68 s (1 k-point for the optics, 39 empty bands) and 17 min (75 empty bands, k·p interpolation between the k-points) on 4 vCPUs (Intel Xeon).", "Together these used 2.0 vCPU-hours."]}}